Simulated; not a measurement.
{"formula": "CoTaS4", "space_group": "Pmn2_1", "property": "refractive index and optical absorption", "method": {"name": "r²SCAN+rVV10 by independent particles, moved to HSE06's gap, without excitons, local fields, phonons or spin–orbit coupling", "program": "dft", "known_error": "In our tests on 54 crystals with direct gaps over 1.2 eV, it missed the refractive index measured below the gap by 3% on average, while Abbe numbers were about a quarter too high, and absorption near the edge was often only half the measured."}, "notes": ["Local fields would lower the index and the absorption most for light polarised perpendicular to its layers. In our tests on four layered semiconductors, that index less the one within the layers was 0.2 to 0.6 too high, so a large birefringence may be half the real one, and a small one many times too small or of the wrong sign.", "The onsets share the error of HSE06's gap. In our tests on eight compounds of Cr, Fe, Co or Ni without moments, HSE06's gap was always wider than the measured one, by 0.5 to 2.3 eV, about as much as it lay above plain r²SCAN's."], "caution": "Some of these results are doubtful; see the notes after them.", "structure": {"cell": {"a": 3.354, "b": 11.272, "c": 11.67}, "sites": [["Co", "2a", 0, 0.03, 0], ["Co", "2a", 0, 0.2285, 0.494], ["Ta", "2a", 0, 0.5557, 0.9906], ["Ta", "2a", 0, 0.7549, 0.503], ["S", "2a", 0, 0.0558, 0.4016], ["S", "2a", 0, 0.181, 0.8676], ["S", "2a", 0, 0.3563, 0.1136], ["S", "2a", 0, 0.3797, 0.6258], ["S", "2a", 0, 0.555, 0.3807], ["S", "2a", 0, 0.7139, 0.8671], ["S", "2a", 0, 0.8574, 0.0923], ["S", "2a", 0, 0.9127, 0.6273]], "relaxed_in": "r²SCAN+rVV10", "starting_structure": "a guess, made by putting other elements into another crystal's structure, and relaxing or resizing it with learned potentials"}, "values": {"refractive_index_at_long_wavelengths": 4.02, "electronic_permittivity": 16.2, "refractive_index_at_589_nm": 4.07, "refractive_index_at_589_nm_by_polarisation": {"along a": 4.67, "along b": 4.29, "along c": 3.05}, "birefringence_at_long_wavelengths": 1.714, "birefringence_at_589_nm": 1.619, "abbe_number": null, "onset_of_direct_absorption_at_1_per_μm_eV": 0.51, "onset_above_band_gap_eV": 0.09, "onset_of_direct_absorption_at_10_per_μm_eV": 1.02, "direct_absorption_at_589_nm_per_μm": 18, "efficiency_of_an_ideal_solar_cell_0.5_μm_thick_by_direct_absorption_percent": 10.1}, "ground_state": {"method": "r²SCAN+rVV10", "program": "dft", "energy_above_hull_meV_per_atom": 0, "magnetic_order": "none"}, "notes_on_the_results": {"notes": ["Every transition is moved up by 0.22 eV, which makes the least direct gap 0.46 eV, as in HSE06. The band gap in HSE06 is 0.41 eV, and without phonons nothing is absorbed between the two.", "The transition across r²SCAN+rVV10's least direct gap, at Γ, is forbidden or nearly so: its Kane energy 2|p|²/m is under 0.01 eV. The first transition at that point whose mean Kane energy is 1 eV or more lies 0.48 eV higher.", "Some polarisation reaches 1 per μm at 0.47 eV, and at 0.62 eV all of them do, a spread of 0.15 eV. By axis, it is first reached at 0.52 eV along a, 0.62 eV along b and 0.47 eV along c.", "Up to 7 eV, the mean ε₂, smoothed, has peaks of 8.8 at 1.1 eV, 13 at 3.0 eV and 9.6 at 5.7 eV.", "Light of 589 nm lies above the direct gap, so the index there is the real part of a complex one, which we haven't tested and which can change fast with the wavelength. The mean index doesn't rise from 656 nm to 486, where it is 3.91 and 3.78, so it has no Abbe number.", "Sunlight (AM1.5G) offers 66.9 mA/cm² above the band gap of 0.41 eV, of which a film 500 nm thick on a mirror, with no reflection at its front, absorbs 66.2 by direct transitions. With only the radiative loss of a perfect absorber with that gap, a film's efficiency would be 10.1%.", "If this gap lies between the filled and the empty d levels of Co, HSE06 may overstate it, since in pyrite it sets such levels over 1 eV farther apart than GW does (Zhang and Jiang, 2021, Front. Chem. 9, 747972). The onsets would then be too high, and the index too low.", "The remaining notes are on the crystal's structure and ground state.", "In r²SCAN+rVV10, a gap as narrow as this crystal's is often half the real one, or less."]}, "run_times": {"this_property": ["HSE06 single point with band energies, 2 runs (24 atoms, 32 k-points): 39 s (bands at 1 k-point) and 56 s (bands at 4 k-points) on 32 vCPUs (AMD EPYC).", "HSE06 single point (24 atoms, 32 k-points): 1.8 min on 32 vCPUs (AMD EPYC).", "r²SCAN+rVV10 single point with independent-particle optics, 2 runs (24 atoms, 108 k-points): 51 s (1 k-point for the optics, 69 empty bands) and 23 min (127 empty bands) on 16 vCPUs (AMD EPYC).", "Together these used 8.2 vCPU-hours."]}}